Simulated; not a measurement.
{"formula": "Ba3WO6", "space_group": "P-1", "property": "Seebeck coefficient against doping and temperature", "of": {"carriers": "holes"}, "method": {"name": "Boltzmann equation at a constant relaxation time, on HSE06's bands with spin–orbit coupling, as our own script fitted them to its levels and r²SCAN's", "program": "The DFT code and BoltzTraP2 26.3.1", "known_error": "In our only tests with gaps over 1 eV in r²SCAN, on three oxides and TiCoSb, whose gaps reach 2.2 eV, it fell short of all 14 measured coefficients, typically by a third. Our checks add no k-points between the lines that a note describes, so a value can occasionally be off by several times what they show, above all where many bands cross near an edge, as in a supercell."}, "notes": ["Each mass is that of one parabolic band with as many holes and the same conductivity or Seebeck coefficient.", "The values without an axis are for grains of all orientations side by side. In so low a symmetry the axes are the conductivity's principal ones, which are found anew at each doping and temperature.", "While one sign of carrier conducts, the coefficient depends on how the relaxation time changes with energy, and not on its length. The second set of values has scattering in proportion to the density of states, which in doped crystals missed measurements by more, nearly always falling short, and sometimes had the wrong sign.", "Doping only moves the Fermi level in the static crystal's bands, which is crude at 10²¹ per cm³. Phonon drag and polarons are left out, and whether the crystal can be so doped or so heated isn't calculated.", "The remaining notes are on the crystal's structure and ground state.", "In a wide-gap oxide of Ti, V, Nb, Ta, Mo or W, the gap in r²SCAN is typically 0 to 15% below the measured edge of absorption, by our tests."], "caution": "Some of these results are doubtful; see the notes after them.", "structure": {"cell": {"a": 6.063, "b": 6.541, "c": 8.785, "alpha": 86.46, "beta": 90.06, "gamma": 89.73}, "sites": [["Ba", "2i", 0.2462, 0.2945, 0.2423], ["Ba", "2i", 0.2461, 0.7775, 0.4989], ["Ba", "2i", 0.2488, 0.8219, 0.0348], ["W", "2i", 0.2542, 0.2224, 0.7358], ["O", "2i", 0.0043, 0.0321, 0.729], ["O", "2i", 0.0692, 0.4481, 0.686], ["O", "2i", 0.1975, 0.2331, 0.9531], ["O", "2i", 0.3076, 0.1777, 0.5255], ["O", "2i", 0.4428, 0.9771, 0.7911], ["O", "2i", 0.4831, 0.6198, 0.257]], "relaxed_in": "r²SCAN", "starting_structure": "a calculated one from the Alexandria database"}, "values": {"net_doping_per_cm3": [1e+18, 1e+19, 1e+20, 1e+21], "seebeck_coefficient_microvolt_per_K": {"300 K": [720, 522, 324, 129], "600 K": [774, 575, 377, 178], "900 K": [813, 614, 416, 219]}, "seebeck_coefficient_with_scattering_by_density_of_states_microvolt_per_K": {"300 K": [680, 482, 286, 104], "600 K": [750, 552, 354, 158], "900 K": [789, 591, 392, 195]}, "seebeck_coefficient_by_axis_microvolt_per_K": {"best conducting": {"300 K": [718, 519, 321, 126], "600 K": [765, 566, 368, 167], "900 K": [797, 598, 400, 200]}, "second": {"300 K": [732, 533, 336, 144], "600 K": [805, 606, 408, 214], "900 K": [853, 654, 456, 261]}, "third": {"300 K": [718, 520, 321, 124], "600 K": [773, 575, 377, 179], "900 K": [823, 624, 426, 231]}}, "conductivity_over_relaxation_time_1e18_per_ohm_m_s": {"300 K": [0.0068, 0.068, 0.67, 5.8], "600 K": [0.0044, 0.044, 0.43, 3.8], "900 K": [0.0031, 0.031, 0.3, 2.8]}, "conductivity_over_relaxation_time_by_axis_1e18_per_ohm_m_s": {"best conducting": {"300 K": [0.015, 0.15, 1.4, 12], "600 K": [0.009, 0.09, 0.89, 7.8], "900 K": [0.006, 0.06, 0.59, 5.3]}, "second": {"300 K": [0.0033, 0.033, 0.33, 3.0], "600 K": [0.0025, 0.025, 0.25, 2.3], "900 K": [0.0021, 0.021, 0.21, 2.0]}, "third": {"300 K": [0.0025, 0.025, 0.25, 2.0], "600 K": [0.0016, 0.016, 0.16, 1.4], "900 K": [0.0011, 0.011, 0.11, 1.0]}}, "fermi_level_below_the_valence_band_top_eV": {"300 K": [-0.16, -0.1, -0.04, 0.03], "600 K": [-0.38, -0.26, -0.14, -0.01], "900 K": [-0.61, -0.43, -0.25, -0.07]}, "conductivity_mass_in_electron_masses": {"300 K": [4.1, 4.1, 4.2, 4.9], "600 K": [6.4, 6.4, 6.5, 7.4], "900 K": [9.1, 9.2, 9.2, 10]}, "seebeck_mass_in_electron_masses": {"300 K": [5.8, 5.8, 5.7, 4.9], "600 K": [4.4, 4.4, 4.3, 4.0], "900 K": [3.9, 3.9, 3.9, 3.8]}, "highest_power_factor_over_relaxation_time_1e10_W_per_m_K2_s": {"300 K": 11, "600 K": 12, "900 K": 13}, "doping_at_that_power_factor_per_cm3": {"300 K": 5e+20, "600 K": 8e+20, "900 K": 1e+21}, "seebeck_coefficient_at_that_power_factor_microvolt_per_K": {"300 K": 184, "600 K": 194, "900 K": 219}, "gap_of_these_bands_eV": 4.27}, "ground_state": {"method": "r²SCAN", "program": "dft", "energy_above_hull_meV_per_atom": 37, "magnetic_order": "none"}, "notes_on_the_results": {"notes": ["The bands are r²SCAN's, corrected by a fit to HSE06's own levels at 37 k-points. Near the edges the fit misses a point that is left out of it by about 2 meV, on average.", "The bands have a gap of 4.27 eV, against a gap of 3.28 eV in r²SCAN with spin–orbit coupling.", "Within 0.3 eV of their top, the valence bands have maxima at the zone-boundary point k = (0, 0.5, 0.5) (one valley), at the zone-boundary point k = (0.5, 0, 0) (one valley, 0.01 eV lower), at the zone-boundary point k = (0, 0.5, 0) (one valley, 0.10 eV lower), at the zone-boundary point k = (0.5, 0.5, 0) (one valley, 0.18 eV lower) and further off at other points. Here k is in the reciprocal axes of the conventional cell. Valleys with a barrier of under 15 meV between them count as one. Where two bands cross, the interpolation can make the crossing look like a valley.", "The sums count the calculated bands' states within 1.2 eV of the band edges, with BoltzTraP2's limit on the Fermi function's argument (fd._FD_XMAX) set to 60. For the second set, our script finds the mean squared velocity at each energy in bins of 0.005 meV, on up to eight randomly shifted k-meshes.", "BoltzTraP2 interpolated the bands from 844 k-points that symmetry leaves distinct, and misses further points near the edges by about 1 meV. The crystal's lattice planes lie up to 8.8 Å apart, so each k-point near a band edge was put on a line of 12 across the zone, at right angles to those planes. As a check, the sums were repeated with lines of half as many, and with a Fourier series that is smoother from one line to the next, each time with other random shifts. That changes the given tables of Seebeck coefficients and conductivities by 3% or less, with a coefficient's size taken as at least 86 μV/K and at most 500.", "The highest power factor is sought among the dopings of 10¹⁷ to 10²¹ per cm³ that give the coefficient the carriers' own sign, and leave the Fermi level within 0.5 eV of the gap. At 900 K it is still rising at one of those limits.", "The remaining notes are on the crystal's structure and ground state.", "The crystal lies 37 meV per atom above another structure of this formula, one built by analogy with a form of Sr₃WO₆, in space group P1."]}, "run_times": {"this_property": ["r²SCAN+SOC single point with band energies, 6 runs (20 atoms, 32 k-points): from 35 s to 2.1 min (both of those: bands at 81 k-points) on 16 vCPUs, summing to 7.0 min.", "Gaussian-process model of a hybrid's correction to the bands, 3 runs: 3 to 4 s each on 4 vCPUs (AMD EPYC), summing to 11 s.", "HSE06+SOC single point with band energies, 3 runs (20 atoms, 12 k-points, light settings): from 70 s (bands at 9 k-points) to 2.6 min (bands at 12 k-points) on 32 vCPUs, summing to 5.5 min.", "r²SCAN+SOC single point with band energies, 7 runs (20 atoms, 32 k-points): from 91 s (bands at 81 k-points) to 4.2 min (bands at 82 k-points) on 16 vCPUs (Intel Xeon), summing to 20 min.", "BoltzTraP2, band interpolation and Boltzmann transport, 3 runs (20 atoms, 22 bands): from 35 s to 52 s (both of those: 844 irreducible k-points) on 4 vCPUs (Intel Xeon), summing to 2.2 min.", "BoltzTraP2, band interpolation and search for valleys (20 atoms, 22 bands, 279 irreducible k-points): 8 s on 4 vCPUs (Intel Xeon).", "Together these used 10 vCPU-hours."]}}